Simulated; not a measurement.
{"formula": "ZnSnSbAs", "space_group": "Cc", "property": "point defect", "of": {"defect": "O on Sb's site"}, "method": {"name": "HSE06 supercell at one k-point, with the atoms held where r²SCAN+rVV10 left them after a search in PBEsol, and corrected for its size", "program": "VASP 6.6.1, with our DFT code for the band gap and the permittivities, our DFT code for the step to the valence-band top, and pydefect 0.10.1 for the correction", "known_error": "Twenty donors' levels were 0.13 eV from measured ones on average, but the eight deeper than 0.1 eV were 0.3 off and the worst 1.2. Any check of this hybrid's levels against measurement, here or in the notes, used r²SCAN's step from the supercell's highest filled level to the valence-band top. None was repeated with the hybrid's own step, which is used here. That step is calculated in our DFT code, and is taken to be the same in VASP."}, "notes": ["Only the nearest neighbours are listed, so longer bonds may be left out.", "The remaining notes are on the crystal's structure and ground state.", "The ground state's two gaps alone don't show whether spin–orbit coupling has inverted the bands.", "With spin–orbit coupling a gap in r²SCAN+rVV10 is usually too narrow, unless the bands are inverted, so it needn't be nearer the real one than the gap without."], "caution": "Some of these results are doubtful; see the notes after them.", "values": {"host_band_gap_eV": 0.51, "stable_charges": [1, -1], "transition_levels": [{"charges": "+1/-1", "above_valence_band_eV": 0.25, "below_conduction_band_eV": 0.26}]}, "structure": {"cell": {"a": 8.575, "b": 8.574, "c": 7.418, "beta": 125.18}, "sites": [["Zn", "4a", 0, 0.1393, 0], ["Sn", "4a", 0.025, 0.3851, 0.5], ["Sb", "4a", 0.1249, 0.1114, 0.7507], ["As", "4a", 0.1498, 0.3632, 0.2494]], "relaxed_in": "r²SCAN+rVV10", "starting_structure": "a calculated one from the Open Quantum Materials Database"}, "ground_state": {"method": "r²SCAN+rVV10", "program": "our DFT code", "energy_above_hull_meV_per_atom": 12, "magnetic_order": "none"}, "notes_on_the_results": {"notes": ["Charges from +1 to −3 were calculated, in a supercell of 48 atoms whose images lie 11.3 Å apart. There, at one mean-value k-point, away from Γ, VASP relaxed 17 defect structures with PBEsol, and then, with r²SCAN+rVV10, the best at each charge that the defect held. A relaxation stops, often at its first step in the second functional, once it is predicted to gain under 4 meV more in the first or 8 meV in the second, and that gain is counted. One that runs out of steps may have up to 50 meV left. The size correction (after Kumagai and Oba) uses a static permittivity of 14.4 to 17.0 by axis, from our DFT code's perturbation theory with r²SCAN. That functional gives this crystal a direct gap of only 0.19 eV, so the permittivity is a rough one, from a coarse k-mesh that avoids the points of high symmetry.", "VASP then ran HSE06 on four of the defect's structures and on the perfect cell, with the atoms held. Those are the states that were stable in r²SCAN or might become so, and the hybrid hasn't tested any other charge. The valence-band top is the perfect cell's highest level, moved by HSE06's own step from its k-point to the true top, and the gap of 0.5 eV is HSE06's by our DFT code. These values leave out spin–orbit coupling, which narrows the ground state's gap by 0.11 eV. The step from the perfect cell's highest filled level to the valence-band top is 0.65 eV, by two HSE06 runs in our DFT code on r²SCAN+rVV10's structures: the perfect supercell at its one k-point, and the crystal's own cell on a k-mesh. Having only one k-point shifts that level, usually downwards through the exact exchange, and counting the step from it cancels that error.", "As the Fermi level rises through the gap, the defect's charge goes from +1 to −1. (+1/−1) lies 0.25 eV above the valence-band top and 0.26 eV below the conduction-band bottom. It takes more than one electron at once (negative U), and there the charge 0 lies 0.11 eV higher.", "Counting from the valence-band top, the study from r²SCAN+rVV10's energies, in the same gap, has (+1/−1) at 0.13 eV.", "At a charge of +1, it has 1 Zn at 2.10 Å and 2 Sn at 2.16 Å, where Sb had 2 Zn at 2.63 Å and 2 Sn at 2.81 Å (of which 1 Zn is now 3.85 Å away), and lies 0.8 Å off the site. At a charge of −1, it has 2 Zn at 2.02 to 2.05 Å and 1 Sn at 2.09 Å, where Sb had 2 Zn at 2.63 Å and 2 Sn at 2.81 Å (of which 1 Sn is now 3.13 Å away), and lies 0.8 Å off the site.", "The remaining notes are on the crystal's structure and ground state.", "In r²SCAN+rVV10, a gap as narrow as this crystal's is often half the real one, or less."]}, "run_times": {"this_property": ["Our DFT code, r²SCAN single point, 2 runs (8 atoms): 11 s (45 k-points) and 29 s (180 k-points) on 4 vCPUs (AMD EPYC).", "Our DFT code, r²SCAN single point with band energies (8 atoms, 5×5×5 k-mesh, bands at 194 k-points): 17 s on 16 vCPUs (AMD EPYC).", "Our DFT code, r²SCAN single point with band energies, 2 runs (8 atoms, 5×5×5 k-mesh): 19 s (bands at 5 k-points) and 26 s (bands at 20 k-points) on 4 vCPUs (AMD EPYC).", "Our DFT code, HSE06 single point with band energies, 2 runs (8 atoms, 75 k-points): 2.2 min (bands at 3 k-points) and 3.0 min (bands at 5 k-points) on 16 vCPUs (AMD EPYC).", "Our DFT code, r²SCAN single point with band energies (8 atoms, 75 k-points, bands at 4 k-points): 13 s on 4 vCPUs (AMD EPYC).", "Our DFT code, r²SCAN DFPT permittivity and Born charges with their ground state (8 atoms, 36 k-points): 1.9 min on 16 vCPUs (AMD EPYC).", "Our DFT code, r²SCAN DFPT Γ-point phonons with their ground state (8 atoms, 36 k-points): 28 s on 16 vCPUs (AMD EPYC).", "pydefect, finite-size charge corrections, 21 runs: 2 to 3 s each on 4 vCPUs (AMD EPYC), summing to 49 s.", "Our DFT code, HSE06 single point of the perfect supercell for the step to the valence-band top (48 atoms, 1 k-point): 34 s on 16 vCPUs (Intel Xeon).", "Our DFT code, HSE06 single point with band edges for the step to the valence-band top (8 atoms, 100 k-points): 20 s on 16 vCPUs (Intel Xeon).", "Its runs, timed or not, include those on the perfect crystal, and the semilocal search for the defect's structures."]}}